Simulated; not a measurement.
{"formula": "Nb7Se12", "space_group": "C2/m", "property": "one free layer's structure and bands, and the energy to peel it off the crystal", "method": {"name": "r²SCAN+rVV10", "program": "dft", "known_error": "Layers with moments or a Hubbard U are all but untested against measurement, and in our tests of r²SCAN+rVV10 on others its exfoliation energies lay within the wide scatter of measurements for three crystals and 35% under the one measurement for a fourth, and of gapless layers only graphene has been compared, whose work function it put 0.3 eV too low."}, "notes": ["The layer's values leave out spin–orbit coupling.", "The free layer keeps the order of spins that it has within the crystal, though the crystal as a whole is antiferromagnetic, and no other was tried.", "r²SCAN can give a metal moments that the real one lacks, so the layer's may be false, and so may the bands that it has with them.", "The shortest contact between the crystal's layers is Se–Se.", "The layer was relaxed with about 14 Å of vacuum between its images, keeping its symmetry, and wasn't tested for distortions or unstable vibrations. Its cell is converged to about 0.3% by its stress, with any steps made between relaxations in fixed cells.", "The space group and the ground state are the bulk crystal's, as are the sizes of the errors in the later notes, though their warnings about the method hold for the layer too.", "The remaining notes are on the crystal's structure and ground state.", "r²SCAN+rVV10 can give a metal moments that are too large, or that the real one lacks, and can choose the wrong order."], "caution": "Some of these results are doubtful; see the notes after them.", "values": {"exfoliation_energy_meV_per_Å2": 25.9, "exfoliation_energy_meV_per_atom": 43, "exfoliation_energy_from_a_better_stacking_meV_per_Å2": 27.7, "layer_band_gap_eV": 0.0, "layer_states_at_fermi_level_per_eV_per_atom": 0.5, "layer_work_function_eV": 5.77, "layer_magnetic_order": "ferromagnetic", "layer_net_moment_μB_per_formula_unit": 0.81, "layer_thickness_between_outermost_nuclei_Å": 9.9, "layer_strain_when_freed_percent": 0.0, "layer_spacing_in_the_crystal_Å": 13.04, "shortest_contact_between_layers_Å": 3.72}, "structure": {"free_layer": {"layer_group_in_its_standard_setting": "p-31m", "cell": {"a": 6.0, "b": 6.0, "gamma": 120.0}, "columns": ["element", "x", "y", "height_Å", "moment_within_its_sphere_μB"], "atoms": [["Nb", 0.3333, 0.6667, -3.294, -0.05], ["Nb", 0.6667, 0.3333, -3.294, -0.05], ["Nb", 0.0, 0.0, -3.274, -0.05], ["Nb", 0.0, 0.0, 0.0, 0.92], ["Nb", 0.0, 0.0, 3.274, -0.05], ["Nb", 0.3333, 0.6667, 3.294, -0.05], ["Nb", 0.6667, 0.3333, 3.294, -0.05], ["Se", 0.0, 0.3321, -4.95, 0.0], ["Se", 0.3321, 0.0, -4.95, 0.0], ["Se", 0.6679, 0.6679, -4.95, 0.0], ["Se", 0.0, 0.3389, -1.607, -0.01], ["Se", 0.3389, 0.0, -1.607, -0.01], ["Se", 0.6611, 0.6611, -1.607, -0.01], ["Se", 0.0, 0.6611, 1.607, -0.01], ["Se", 0.3389, 0.3389, 1.607, -0.01], ["Se", 0.6611, 0.0, 1.607, -0.01], ["Se", 0.0, 0.6679, 4.95, 0.0], ["Se", 0.3321, 0.3321, 4.95, 0.0], ["Se", 0.6679, 0.0, 4.95, 0.0]], "relaxed_in": "r²SCAN+rVV10"}, "bulk_crystal": {"cell": {"a": 6, "b": 10.391, "c": 13.195, "beta": 98.68}, "sites": [["Nb", "2a", 0, 0, 0], ["Nb", "4i", 0.0837, 0, 0.252], ["Nb", "8j", 0.0841, 0.3334, 0.253], ["Se", "4i", 0.2062, 0, 0.6203], ["Se", "4i", 0.2975, 0, 0.8765], ["Se", "8j", 0.2104, 0.1692, 0.1235], ["Se", "8j", 0.2076, 0.3338, 0.6203]], "relaxed_in": "r²SCAN+rVV10", "starting_structure": "a guess, made by putting other elements into another crystal's structure, and relaxing or resizing it with learned potentials"}}, "ground_state": {"method": "r²SCAN+rVV10", "program": "dft", "energy_above_hull_meV_per_atom": 11, "magnetic_order": "antiferromagnetic", "kind_of_order_is_decided_in_this_method": false}, "notes_on_the_results": {"notes": ["By an estimate from runs of rigid layers, the crystal would gain 1.8 meV/Å² by sliding its layers to another stacking.", "The remaining notes are on the crystal's structure and ground state.", "The magnetic order is undecided, since the lowest states are too close to rank with confidence."]}, "run_times": {"this_property": ["r²SCAN+rVV10 single point, 10 runs (spin-polarised): from 22 s (19 atoms, 100 k-points, cell with vacuum) to 11 min (38 atoms, 300 k-points) on 16 vCPUs (AMD EPYC), summing to 58 min.", "r²SCAN+rVV10 relaxation in a fixed cell, 2 runs (19 atoms, 100 k-points, spin-polarised, cell with vacuum, 4 steps): 28 to 36 s each on 16 vCPUs (AMD EPYC).", "r²SCAN+rVV10 single point with band energies (19 atoms, 100 k-points, bands at 47 k-points, spin-polarised, cell with vacuum): 45 s on 16 vCPUs (AMD EPYC).", "Together these used 16 vCPU-hours."]}}